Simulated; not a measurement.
{"formula": "Ag7ScF12", "space_group": "R-3", "property": "band gap", "method": {"name": "HSE06, without phonons or spin–orbit coupling", "program": "dft", "known_error": "In our tests HSE06 and r²SCAN disagreed on which magnets are half-metals, as on Co₂MnSi and Co₂FeSi, and we have no test of one spin's gap against measurement."}, "notes": ["HSE06 exaggerates a metal's splitting of the spins, and can make a half-metal of one that really has no such gap, or no moments.", "The calculation keeps the crystal's symmetry, so it could miss a gap that needs orbitals or charges to order, or atoms to pair.", "The remaining notes are on the crystal's structure and ground state.", "Without a U, r²SCAN can turn an insulating oxide or halide with moments into a metal.", "r²SCAN can give a metal moments that are too large, or that the real one lacks, and can choose the wrong order."], "caution": "The crystal's structure or ground state is in some doubt; see the notes after the results.", "structure": {"cell": {"a": 10.234, "c": 9.767}, "sites": [["Ag", "3a", 0, 0, 0], ["Ag", "18f", 0.0595, 0.4361, 0.8291], ["Sc", "3b", 0, 0, 0.5], ["F", "18f", 0.0348, 0.1811, 0.388], ["F", "18f", 0.1412, 0.6837, 0.774]], "relaxed_in": "r²SCAN", "starting_structure": "a calculated one from the Alexandria database"}, "values": {"band_gap_eV": 0.0, "gap_of_one_spin_eV": 3.4, "sizes_of_the_largest_moments_within_atomic_spheres_μB": {"Ag": 0.28, "F": 0.11}}, "ground_state": {"method": "r²SCAN", "program": "dft", "energy_above_hull_meV_per_atom": 28, "band_gap_eV": 0.0, "magnetic_order": "ferromagnetic", "kind_of_order_is_decided_in_this_method": false}, "notes_on_the_results": {"notes": ["The bands touch, cross or nearly do, so any gap is under 0.05 eV.", "The band edges aren't followed once the gap has closed, so how far the bands overlap or have crossed is unknown.", "It is a half-metal in HSE06: the majority spin has a gap of 3.40 eV, with the Fermi level about 0.7 eV above the gap's lower edge.", "In r²SCAN it is a half-metal too.", "The remaining notes are on the crystal's structure and ground state.", "The crystal's relaxation moved far from the starting structure.", "The magnetic order is undecided, since the lowest states are too close to rank with confidence.", "The Ag ions lie on a symmetry axis and, by a rough count from the net moment, may have their d level partly filled, and no run started from a Jahn–Teller distortion that alternates from ion to ion. So r²SCAN could have missed a gap that needs such a distortion, or an order of the orbitals or charges.", "The ground state's Fermi level lies about 0.3 eV below a gap of about 1.5 eV, with 2 holes between them for every 20 atoms."]}, "run_times": {"this_property": ["HSE06 single point with band energies, 2 runs (20 atoms, 54 k-points, bands at 9 k-points, spin-polarised): 1.8 to 2.3 min each on 16 vCPUs (AMD EPYC).", "PBEsol+U single point, 6 runs (20 atoms, 3×3×3 k-mesh, spin-polarised): 11 to 22 s each on 4 vCPUs (AMD EPYC), summing to 1.8 min.", "PBEsol+U search for the lowest filling of the orbitals (20 atoms, 3×3×3 k-mesh, spin-polarised, light settings): 12 s on 4 vCPUs (AMD EPYC).", "Together these used 74 vCPU-minutes."]}}